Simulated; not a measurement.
{"film": "amorphous In–Ga–Zn oxide (In:Ga:Zn = 2:1:3)", "defect": "two H in an oxygen vacancy", "method": "Plane-wave PAW DFT in VASP 6.6.1, with the potentials In_d, Ga_d_GW, Zn, O and H, at 450 eV, in a periodic amorphous cell of about 72 metal atoms, made self-consistent at the one k-point (¼, ¼, ¼). Each run begins with a rough one in PBEsol, which in a charged cell gives a BRMIX warning, as it starts from neutral atoms. Every run is a single point at a structure that r²SCAN relaxed in our DFT code, in a cell that a learned potential had quenched. A defect's structure is a minimum from a search about one site. It needn't be the lowest there, nor its charge the stable one. The cell has one defect for about 100 O, and a uniform background cancels any charge. Its O are matched to the perfect film's by the least movement, which also names any vacant site, and a distance from the defect is from the nearest of that site and its H. r²SCAN and LAK are meta-GGAs, and HSE06 is a screened hybrid. A quadrupole coupling, as NMR sees it, is C_Q = eQV_zz/h, where V_zz is the largest principal value in size of the electric field gradient at the nucleus, with the atoms at rest and no spin. η is that tensor's asymmetry, from 0 to 1, and near 1 the sign of C_Q means little. Q is 2.85783 for ²H, −25.58 for ¹⁷O, 772 for ¹¹⁵In, 107 for ⁷¹Ga and 122 for ⁶⁷Zn, in mb (Pyykkö, Mol. Phys. 116, 1328, 2018), the last good to 8%. The cores are frozen, so their polarisation is left out. The atoms described are any H, any hydroxyl's O, the nearest metal to any H on metal and, where electrons are trapped, the nearby metal or pair of metals whose spheres gain most s electrons in r²SCAN. Beside an H, those must also match the metals that hold the electrons in our DFT code. If that leaves no O or no metal, the most changed one is added, which is that within 4 Å whose 1s level the defect moves most, up or down. In, Ga and Zn count as bonded to O within 2.65, 2.35 and 2.5 Å, and to H within 2.45, 2.2 and 2.25, and H to O within 1.3.", "film's_making": "The film is modelled by 7 cubic, periodic and stoichiometric cells of 162 atoms, with no surface and no hydrogen of their own. A learned potential cooled each from a melt, at 10 K/ps from 1,900 to 700 K, at no pressure. 3 more of this film's cells were dropped for beginning to crystallise. r²SCAN relaxed the cells to zero pressure, though a cube keeps a shear stress of about 1 GPa, and aged them: it put a vacancy (neutral, and +2) or a proton at each O, or a hydride beside each metal atom, relaxed, undid that and relaxed again, and kept any form that was over 0.04 eV lower with no O–O or metal–metal bond. A wider search can still find lower ones. A sputtered or ALD film isn't made so, and its structure may differ.", "known_errors": "Against PySCF's r²SCAN with all electrons in 11 small molecules, the gradients at In, Ga and Zn were on average 10 to 12% too small with the usual potentials, and 2 to 4% with semicore ones, which free the next s and p shells. With either they were about 4% too small at O, and 3% too large at H. In four cells of amorphous InGaZnO₄, semicore potentials raised In's by 10%, Ga's by 9% and Zn's by 4%. No value here is corrected for that. In five defects' cells with the usual potentials, a cutoff of 600 eV or four k-points moved an element's in r²SCAN by under 1% on average. No larger cell was tried, and no second code has repeated a film.", "lab_check": "Against seven measured couplings of Zn, Ga and O in crystalline oxides and hydroxides, r²SCAN's median miss was 20%, which misses our bar of 15%, LAK's 20% and HSE06's 18%. r²SCAN's were 20 to 26% too small at three Ga, 43% at the one Zn, and up to 17% too large at three O. With semicore potentials, which we tried afterwards, its median miss was 18%. We found none at In or H, or in a film.", "series": "Quadrupole couplings: pairs of H in oxygen vacancies in amorphous In–Ga–Zn oxide (In:Ga:Zn = 2:1:3)", "cell": {"name": "cell 5, site 154", "atoms_with_no_defect": "In24 Ga12 Zn36 O90", "side_Å": 12.71, "film's_density_g/cm³": 6.06}, "charge": "+2", "hydrogen_is": "one H on metal and a hydroxyl", "metals_about_the_vacant_site_in_the_perfect_film": "In3Zn", "atoms_within_4_Å_of_the_defect_or_described_below,_by_their_numbers_in_this_cell,_xyz_in_Å": "the vacant site: 0.02 0.39 -0.24; H 161: 0.00 0.00 0.00; H 162: 3.07 -2.16 -0.34; O 112: 2.23 -2.01 0.12; In 1: 1.70 0.06 0.89; In 4: -1.81 -0.41 -0.81; O 141: -1.86 1.76 -0.63; Zn 52: -0.98 2.16 1.14; Zn 45: 0.84 -2.60 -1.29; O 97: 4.10 -3.77 -1.95; In 9: 1.15 0.83 -2.49; O 89: -0.67 -0.19 -2.70; O 96: 1.00 2.14 1.43; O 142: 0.62 -1.32 2.19; O 137: 2.55 0.97 -0.84; Zn 65: 1.71 -2.98 1.85; O 81: -0.95 -2.49 -0.59; Zn 58: -1.06 -2.19 1.34; O 155: 1.68 -1.58 -2.74; Zn 50: 5.66 -2.78 -1.33; Ga 32: 3.04 -4.97 -1.07; Zn 40: 4.02 0.11 -1.96; O 82: 5.69 -3.03 0.76; In 17: 4.75 -1.66 2.14; O 122: 4.83 -1.38 -2.75; O 134: 1.32 -4.51 -1.45; O 133: 3.32 -3.01 2.81; O 110: -2.85 -1.33 0.94; O 120: 3.58 0.21 1.94; In 22: 3.34 -2.64 -3.63; O 154: 0.21 2.77 -2.60; O 150: 5.37 0.52 -0.50; O 77: -2.31 1.35 2.32; O 152: 3.73 -5.57 0.56; Ga 27: -1.64 2.95 -2.22; Zn 56: 1.42 3.78 0.63; O 87: 0.81 -4.61 1.64; Zn 55: 5.41 -4.87 1.40", "nuclei": [{"nucleus": "²H of atom 161", "is": "an H on metal", "neighbours_(and_how_many_O_each_metal_has)": "In at 1.92 Å (5 O), In at 2.03 Å (5 O); nearest O at 2.63 and 2.64 Å", "C_Q_MHz": {"r²SCAN": 0.056, "LAK": 0.058, "HSE06": 0.058}, "η": {"r²SCAN": 0.01, "LAK": 0.01, "HSE06": 0.02}}, {"nucleus": "²H of atom 162", "is": "a hydroxyl's H", "neighbours_(and_how_many_O_each_metal_has)": "nearest O at 0.967 and 2.50 Å; its O has Zn at 2.06 Å (4 O), Zn at 2.07 Å (4 O), In at 2.27 Å (5 O)", "C_Q_MHz": {"r²SCAN": 0.3, "LAK": 0.301, "HSE06": 0.302}, "η": {"r²SCAN": 0.01, "LAK": 0.02, "HSE06": 0.01}}, {"nucleus": "¹⁷O of atom 112", "is": "a hydroxyl's O", "neighbours_(and_how_many_O_each_metal_has)": "Zn at 2.06 Å (4 O), Zn at 2.07 Å (4 O), In at 2.27 Å (5 O); H at 0.967 Å", "from_the_defect_Å": 0.97, "in_the_perfect_film": "Zn at 2.03 Å (4 O), Zn at 2.05 Å (4 O), Zn at 2.17 Å (4 O), In at 2.21 Å (6 O)", "moved_from_there_Å": 0.36, "in_the_perfect_film_in_r²SCAN": {"C_Q_MHz": -2.99, "η": 0.36}, "C_Q_MHz": {"r²SCAN": -7.15, "LAK": -7.42, "HSE06": -7.19}, "η": {"r²SCAN": 0.15, "LAK": 0.14, "HSE06": 0.16}}, {"nucleus": "¹¹⁵In of atom 1", "is": "the nearest metal to an H on metal", "neighbours": "O at 2.13, 2.16, 2.19, 2.25 and 2.27 Å; H at 1.92 Å; nearest metal Zn at 3.20 Å", "from_the_defect_Å": 1.92, "in_the_perfect_film": "O at 2.10, 2.17, 2.18, 2.20, 2.21 and 2.25 Å; nearest metal Zn at 3.05 Å", "moved_from_there_Å": 0.09, "in_the_perfect_film_in_r²SCAN": {"C_Q_MHz": 124, "η": 0.77}, "C_Q_MHz": {"r²SCAN": 200, "LAK": 200, "HSE06": 208}, "η": {"r²SCAN": 0.2, "LAK": 0.2, "HSE06": 0.21}}], "other_atoms_within_4_Å": {"columns": "the atom (and its neighbours), its distance from the defect in Å, C_Q in MHz in the perfect film in r²SCAN, the same here in r²SCAN, LAK and HSE06, and η here in r²SCAN", "rows": ["In 4 (5 O and 1 H, was 6 O) 2.03 -183 76 74 78 0.79", "O 141 (InGaZn2) 2.36 -1.95 2.32 2.17 2.45 0.59", "Zn 52 (4 O, was 5 O) 2.45 17.6 19.0 19.4 19.2 0.25", "Zn 45 (4 O) 2.46 -13.8 18.7 19.3 19.2 0.93", "O 97 (InGaZn2) 2.50 -1.85 -1.97 -1.86 -2.07 0.84", "In 9 (5 O, was 6 O) 2.56 -183 -272 -269 -288 0.64", "O 89 (In2Zn2) 2.61 2.15 -3.13 -2.97 -3.31 0.83", "O 96 (InZn3) 2.62 3.46 2.59 2.51 2.65 0.58", "O 142 (In2Zn2) 2.63 -2.84 -2.56 -2.41 -2.65 0.84", "O 137 (In3Zn) 2.67 -2.98 -2.75 -2.58 2.98 0.99", "Zn 65 (4 O) 2.71 21.0 26.7 27.3 27.5 0.64", "O 81 (InZn3) 2.73 -1.27 -0.80 -0.73 -0.81 0.72", "Zn 58 (4 O) 2.78 19.7 -20.8 -21.1 -21.6 0.89", "O 155 (In2Zn2) 2.84 -1.80 1.74 1.64 1.86 0.66", "Zn 50 (5 O) 2.85 -26.9 -28.1 -28.7 -28.8 0.70", "Ga 32 (4 O) 2.90 19.1 15.9 16.0 16.6 0.76", "Zn 40 (4 O) 2.95 -27.6 39.0 39.9 39.2 0.54", "O 82 (In2Zn2) 2.97 -1.08 -1.40 -1.37 -1.48 0.80", "In 17 (5 O) 3.03 230 -173 -171 -184 0.94", "O 122 (In2Zn2) 3.09 -2.92 -1.01 -1.02 -1.02 0.66", "O 134 (GaZn3) 3.13 4.15 -4.22 -4.09 -4.33 0.97", "O 133 (InZn2) 3.27 4.08 4.09 3.76 4.30 0.82", "O 110 (In2Zn2) 3.28 -3.38 -3.31 -3.19 -3.54 0.68", "O 120 (In2Zn) 3.33 3.37 3.19 3.05 3.37 0.78", "In 22 (6 O) 3.34 114 -102 -100 -107 0.89", "O 154 (InGa2) 3.36 5.04 4.80 4.36 5.13 0.30", "O 150 (In2Zn2) 3.53 2.19 3.46 3.18 3.67 0.24", "O 77 (Zn4) 3.54 1.85 -1.63 1.58 -1.68 0.98", "O 152 (GaZn3) 3.59 -3.09 -3.13 -3.04 -3.21 0.64", "Ga 27 (5 O) 3.63 9.9 9.2 -9.2 -9.5 0.98", "Zn 56 (3 O) 3.77 51.1 50.2 50.8 51.3 0.71", "O 87 (GaZn2) 3.88 4.82 4.22 3.88 4.42 0.69", "Zn 55 (4 O) 3.98 11.8 12.6 12.9 12.7 0.97"]}, "run_times": ["r²SCAN ground state, with core levels and field gradients, in VASP, 2 runs (162 to 163 atoms): 600 s each on 16 vCPUs (AMD EPYC, Intel Xeon).", "LAK ground state, with core levels and field gradients, in VASP (163 atoms): 681 s on 16 vCPUs (AMD EPYC).", "HSE06 ground state, with core levels and field gradients, in VASP (163 atoms): 2,560 s on 16 vCPUs (Intel Xeon)."]}